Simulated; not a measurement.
{"film": "amorphous In–Ga oxide (In:Ga = 3:1)", "defect": "one H in an oxygen vacancy", "method": "Plane-wave PAW DFT in VASP 6.6.1, with the potentials In_d, Ga_d_GW, Zn, O and H, at 450 eV, in a periodic amorphous cell of about 72 metal atoms, made self-consistent at the one k-point (¼, ¼, ¼). Each run begins with a rough one in PBEsol, which in a charged cell gives a BRMIX warning, as it starts from neutral atoms. Every run is a single point at a structure that r²SCAN relaxed in our DFT code, in a cell that a learned potential had quenched. A defect's structure is a minimum from a search about one site. It needn't be the lowest there, nor its charge the stable one. The cell has one defect for about 100 O, and a uniform background cancels any charge. Its O are matched to the perfect film's by the least movement, which also names any vacant site, and a distance from the defect is from the nearest of that site and its H. r²SCAN and LAK are meta-GGAs, and HSE06 is a screened hybrid. A quadrupole coupling, as NMR sees it, is C_Q = eQV_zz/h, where V_zz is the largest principal value in size of the electric field gradient at the nucleus, with the atoms at rest and no spin. η is that tensor's asymmetry, from 0 to 1, and near 1 the sign of C_Q means little. Q is 2.85783 for ²H, −25.58 for ¹⁷O, 772 for ¹¹⁵In, 107 for ⁷¹Ga and 122 for ⁶⁷Zn, in mb (Pyykkö, Mol. Phys. 116, 1328, 2018), the last good to 8%. The cores are frozen, so their polarisation is left out. The atoms described are any H, any hydroxyl's O, the nearest metal to any H on metal and, where electrons are trapped, the nearby metal or pair of metals whose spheres gain most s electrons in r²SCAN. Beside an H, those must also match the metals that hold the electrons in our DFT code. If that leaves no O or no metal, the most changed one is added, which is that within 4 Å whose 1s level the defect moves most, up or down. In, Ga and Zn count as bonded to O within 2.65, 2.35 and 2.5 Å, and to H within 2.45, 2.2 and 2.25, and H to O within 1.3.", "film's_making": "The film is modelled by 8 cubic, periodic and stoichiometric cells of 180 atoms, with no surface and no hydrogen of their own. A learned potential cooled each from a melt, at 10 K/ps from 1,900 to 700 K, at no pressure. r²SCAN relaxed the cells to zero pressure, though a cube keeps a shear stress of about 1 GPa, and aged them: it put a vacancy (neutral, and +2) or a proton at each O, or a hydride beside each metal atom, relaxed, undid that and relaxed again, and kept any form that was over 0.04 eV lower with no O–O or metal–metal bond. A wider search can still find lower ones. A sputtered or ALD film isn't made so, and its structure may differ.", "known_errors": "Against PySCF's r²SCAN with all electrons in 11 small molecules, the gradients at In, Ga and Zn were on average 10 to 12% too small with the usual potentials, and 2 to 4% with semicore ones, which free the next s and p shells. With either they were about 4% too small at O, and 3% too large at H. In four cells of amorphous InGaZnO₄, semicore potentials raised In's by 10%, Ga's by 9% and Zn's by 4%. No value here is corrected for that. In five defects' cells with the usual potentials, a cutoff of 600 eV or four k-points moved an element's in r²SCAN by under 1% on average. No larger cell was tried, and no second code has repeated a film.", "lab_check": "Against seven measured couplings of Zn, Ga and O in crystalline oxides and hydroxides, r²SCAN's median miss was 20%, which misses our bar of 15%, LAK's 20% and HSE06's 18%. r²SCAN's were 20 to 26% too small at three Ga, 43% at the one Zn, and up to 17% too large at three O. With semicore potentials, which we tried afterwards, its median miss was 18%. We found none at In or H, or in a film.", "series": "Quadrupole couplings: single H atoms in oxygen vacancies in amorphous In–Ga oxide (In:Ga = 3:1)", "cell": {"name": "cell 3, site 103", "atoms_with_no_defect": "In54 Ga18 O108", "side_Å": 13.35, "film's_density_g/cm³": 6.51}, "charge": "−1", "hydrogen_is": "H on metal", "metals_about_the_vacant_site_in_the_perfect_film": "In4", "atoms_within_4_Å_of_the_defect_or_described_below,_by_their_numbers_in_this_cell,_xyz_in_Å": "the vacant site: 0.91 -0.37 -2.13; H 179: 0.00 0.00 0.00; Ga 54: 2.19 0.52 -2.53; In 10: 1.59 -0.60 0.05; In 51: -1.51 0.02 -1.34; In 12: 1.07 -1.76 -3.78; O 152: -1.78 -1.45 0.11; O 159: -0.67 1.97 -1.42; O 127: -0.64 -2.37 -2.38; O 81: -0.68 1.37 2.04; O 177: 2.52 1.27 -0.72; In 27: -2.03 -0.18 1.95; O 115: 1.82 2.27 -2.95; O 92: 2.48 -2.88 -2.63; In 39: -1.38 2.62 0.55; O 111: 2.38 0.47 1.84; O 87: -2.92 0.95 0.09; O 104: -0.52 -1.35 2.72; O 134: 0.04 -0.45 -5.11; O 113: 1.18 -2.90 0.18; O 170: 3.94 -0.04 -3.02; O 106: 3.49 -1.38 -0.22; In 37: 1.19 2.04 2.70; In 14: -0.26 -3.14 1.72; O 140: -2.56 -0.35 -3.10; In 24: 1.42 3.14 -1.04; O 120: 0.67 3.44 0.96; Ga 65: -1.75 -0.46 -4.87; In 43: 4.38 -2.02 -2.06; In 45: 0.15 -4.05 -1.33", "about_this_form": ["In r²SCAN this form's highest filled level lies over the conduction edge or within 0.3 eV of it, so in a larger cell the band may take its electrons.", "Its H is bonded as at charge +1, and metals nearby trap the two further electrons. Except in Ga-rich films with no In, such forms nearly always lie over their site's form at +1 in HSE06, even with the Fermi level at the conduction edge."], "nuclei": [{"nucleus": "²H of atom 179", "is": "an H on metal", "neighbours_(and_how_many_O_each_metal_has)": "In at 1.70 Å (4 O), In at 2.03 Å (4 O); nearest O at 2.30 and 2.52 Å", "C_Q_MHz": {"r²SCAN": 0.083, "LAK": 0.087, "HSE06": 0.085}, "η": {"r²SCAN": 0.14, "LAK": 0.14, "HSE06": 0.15}}, {"nucleus": "¹⁷O of atom 113", "is": "the most changed O within 4 Å", "neighbours_(and_how_many_O_each_metal_has)": "In at 2.12 Å (5 O), In at 2.16 Å (5 O), In at 2.27 Å (5 O), In at 2.34 Å (4 O)", "from_the_defect_Å": 3.14, "in_the_perfect_film": "In at 2.15 Å (5 O), In at 2.19 Å (6 O), In at 2.24 Å (5 O), In at 2.36 Å (6 O)", "moved_from_there_Å": 0.18, "in_the_perfect_film_in_r²SCAN": {"C_Q_MHz": 2.96, "η": 0.71}, "C_Q_MHz": {"r²SCAN": -2.27, "LAK": -2.15, "HSE06": -2.41}, "η": {"r²SCAN": 0.67, "LAK": 0.6, "HSE06": 0.73}}, {"nucleus": "¹¹⁵In of atom 10", "is": "the nearest metal to an H on metal", "neighbours": "O at 2.07, 2.22, 2.23 and 2.34 Å; H at 1.70 Å; nearest metal Ga at 2.88 Å", "from_the_defect_Å": 1.7, "in_the_perfect_film": "O at 2.03, 2.06, 2.21, 2.31, 2.33 and 2.36 Å; nearest metal Ga at 2.93 Å", "moved_from_there_Å": 0.13, "s_electrons_gained_in_r²SCAN": 0.08, "in_the_perfect_film_in_r²SCAN": {"C_Q_MHz": -367, "η": 0.05}, "C_Q_MHz": {"r²SCAN": -502, "LAK": -495, "HSE06": -524}, "η": {"r²SCAN": 0.45, "LAK": 0.45, "HSE06": 0.45}}, {"nucleus": "⁷¹Ga of atom 54", "is": "a metal with a share of the trapped electrons", "neighbours": "O at 1.84, 1.90 and 1.99 Å; nearest metal In at 2.82 Å", "from_the_defect_Å": 1.6, "in_the_perfect_film": "O at 1.79, 1.82, 1.85 and 1.89 Å; nearest metal In at 2.93 Å", "moved_from_there_Å": 0.33, "s_electrons_gained_in_r²SCAN": 0.11, "in_the_perfect_film_in_r²SCAN": {"C_Q_MHz": 19.5, "η": 0.88}, "C_Q_MHz": {"r²SCAN": 24.9, "LAK": 26.0, "HSE06": 25.7}, "η": {"r²SCAN": 0.88, "LAK": 0.92, "HSE06": 0.91}}], "other_atoms_within_4_Å": {"columns": "the atom (and its neighbours), its distance from the defect in Å, C_Q in MHz in the perfect film in r²SCAN, the same here in r²SCAN, LAK and HSE06, and η here in r²SCAN", "rows": ["In 51 (4 O and 1 H, was 5 O) 2.03 -259 287 284 303 0.32", "In 12 (4 O, was 5 O) 2.17 254 327 329 345 0.24", "O 152 (In2Ga, was In4) 2.30 3.44 3.06 2.87 3.10 0.29", "O 159 (In4) 2.52 3.02 3.00 2.83 3.09 0.59", "O 127 (In3) 2.54 4.51 4.87 4.61 5.07 0.27", "O 81 (In3) 2.55 4.20 4.82 4.45 5.11 0.81", "O 177 (In3Ga) 2.70 2.18 3.57 3.34 3.69 0.67", "In 27 (6 O) 2.82 202 133 132 138 0.56", "O 115 (InGa2) 2.91 5.04 4.63 4.24 4.91 0.15", "O 92 (In2Ga) 3.00 4.52 3.90 3.56 4.11 0.40", "In 39 (6 O) 3.01 205 220 219 231 0.38", "O 111 (In4) 3.04 2.76 1.64 1.58 1.66 0.48", "O 87 (In4, was In3Ga) 3.07 1.87 -2.93 2.82 -3.11 0.99", "O 104 (In2Ga, was In3Ga) 3.08 1.35 3.54 3.25 3.74 0.47", "O 134 (In2Ga) 3.11 5.45 5.28 4.82 5.53 0.31", "O 170 (In3Ga) 3.17 -2.83 -1.98 -1.80 -2.03 0.70", "O 106 (In3) 3.36 3.73 3.91 3.64 4.14 0.57", "In 37 (6 O) 3.59 223 271 267 284 0.48", "In 14 (5 O, was 6 O) 3.59 -184 334 330 351 0.88", "O 140 (In3Ga, was In2Ga) 3.60 2.78 -2.31 -2.08 -2.49 0.78", "In 24 (6 O) 3.60 225 206 206 217 0.47", "O 120 (In4) 3.64 2.47 2.75 2.65 2.83 0.83", "Ga 65 (4 O) 3.82 21.0 25.1 25.3 26.0 0.47", "In 43 (6 O) 3.85 -207 -211 -209 -222 0.52", "In 45 (5 O) 3.85 -177 -232 -230 -245 0.96"]}, "run_times": ["r²SCAN ground state, with core levels and field gradients, in VASP, 2 runs (180 atoms): 660 to 697 s each on 16 vCPUs (AMD EPYC, Intel Xeon).", "LAK ground state, with core levels and field gradients, in VASP (180 atoms): 1,080 s on 16 vCPUs (Intel Xeon).", "HSE06 ground state, with core levels and field gradients, in VASP (180 atoms): 2,572 s on 16 vCPUs (AMD EPYC)."]}